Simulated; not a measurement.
{"formula": "PdPt3Cu2", "space_group": "P-3m1", "property": "relaxed structure and formation energy", "method": {"name": "r²SCAN", "program": "dft", "known_error": "On alloys and other crystals with few anions or none in our tests, it missed measured formation enthalpies by 0.05 eV per atom and volumes by 1.5% on average. Its competing phases and elements may have used any of our builds. Put on one zero, their energies agreed within 0.13 meV per atom in nine of ten, but about one magnetic run in fifty ended in another state."}, "notes": ["A learned potential took the relaxation's first steps, and DFT finished it. No distortion of lower symmetry was looked for, except any that an order of spins or orbitals brings, so the crystal may be unstable against one.", "The values with spin–orbit coupling rest on a further run, with no atom moved and the spins started along c. All the others leave it out.", "The hull is built from a list of measured and predicted phases of these elements, in the same method. Most of those were relaxed by a learned potential and then loosely by DFT, which in a few left the potential's cell as it was.", "In our tests the cohesive energies of 22 transition metals missed by 0.4 eV per atom on average, and a compound carries its elements' errors in proportion.", "The states at the Fermi level are averaged over about 0.1 eV.", "A label such as Pt1 counts that element's sites, in the structure's order.", "The formation energy is relative to fcc Pd (ferromagnetic in r²SCAN, unlike the real metal; the moments lower that metal by about 10 meV per Pd atom), fcc Pt and fcc Cu.", "Our list of phases has no other structure of this formula, so none was compared."], "caution": "Some of these results are doubtful; see the notes after them.", "values": {"formation_energy_eV_per_atom": -0.136, "energy_above_hull_meV_per_atom": 7, "cohesive_energy_eV_per_atom": 4.96, "band_gap_eV": 0.0, "states_at_fermi_level_per_eV_per_atom": 0.78, "unenhanced_sommerfeld_coefficient_mJ_per_K2_per_mol_of_atoms": 1.84, "density_g_per_cm3": 16.05, "volume_Å3_per_atom": 14.12, "magnetic_order": "ferromagnetic", "kind_of_order_is_decided_in_this_method": false, "net_moment_μB_per_formula_unit": 0.54, "formation_energy_with_spin_orbit_eV_per_atom": -0.13, "band_gap_with_spin_orbit_eV": 0.0, "states_at_fermi_level_with_spin_orbit_per_eV_per_atom": 0.81, "dimensions_of_bonding": 3, "is_polar": false, "nearest_neighbours_Å": {"Pt–Cu": 2.63, "Pd–Pd": 2.73}, "neighbours": {"Pd": "6 Pd at 2.73 Å and 6 Pt at 2.83 Å [cuboctahedron]", "Pt1": "6 Cu at 2.64 Å and 6 Pt at 2.73 Å [cuboctahedron]", "Pt2": "3 Cu at 2.63 Å, 6 Pt at 2.73 Å and 3 Pd at 2.83 Å [cuboctahedron]", "Cu": "6 Pt (3 at 2.63 and 3 at 2.64 Å) and 6 Cu at 2.73 Å [cuboctahedron]"}, "lowest_mixture_of_other_formulas": [{"formula": "PdPt2Cu", "space_group": "Imma", "share_of_atoms": 0.667, "formation_energy_eV_per_atom": -0.122, "structure_is_by_analogy": true}, {"formula": "PtCu", "space_group": "R-3m", "share_of_atoms": 0.333, "formation_energy_eV_per_atom": -0.184, "structure_is_from": "the Materials Project"}], "energy_above_that_mixture_meV_per_atom": 7}, "structure": {"cell": {"a": 2.727, "c": 13.155}, "sites": [["Pd", "1a", 0, 0, 0], ["Pt", "1b", 0, 0, 0.5], ["Pt", "2d", "1/3", "2/3", 0.1785], ["Cu", "2d", "1/3", "2/3", 0.6614]], "relaxed_in": "r²SCAN", "before_relaxation": {"source": "a calculated one from the Open Quantum Materials Database", "space_group": "P-3m1", "cell": {"a": 2.75, "c": 13.251}, "sites": [["Pd", "1a", 0, 0, 0], ["Pt", "1b", 0, 0, 0.5], ["Pt", "2d", "1/3", "2/3", 0.1778], ["Cu", "2d", "1/3", "2/3", 0.6615]]}}, "notes_on_the_results": {"notes": ["The relaxed crystal is itself among the listed phases, one from OQMD.", "The magnetic order is undecided, since the lowest states are too close to rank with confidence. DFT often gives a metal weak moments that the real one lacks, so this one's may not be real."]}, "run_times": {"relaxation_and_ground_state": ["The learned potential PET-MAD, first guess at the structure, which DFT may not use (6 atoms): 10 s on 4 vCPUs (AMD EPYC).", "r²SCAN single point, 7 runs (6 atoms): from 8 s (588 k-points, light settings) to 30 s (1,296 k-points, spin-polarised) on 4 vCPUs (AMD EPYC), summing to 1.9 min.", "r²SCAN single point, 2 runs (12 atoms, spin-polarised): 11 s (392 k-points, light settings) and 22 s (648 k-points) on 16 vCPUs (AMD EPYC).", "r²SCAN relaxation, 4 runs (spin-polarised): from 10 s (6 atoms, 576 k-points, 5 steps) to 33 s (12 atoms, 648 k-points, 4 steps) on 16 vCPUs, summing to 69 s.", "r²SCAN single point, 3 runs (spin-polarised, light settings): from 45 s (24 atoms, 144 k-points) to 61 s (12 atoms, 392 k-points) on 16 vCPUs (AMD EPYC), summing to 2.5 min.", "r²SCAN single point with band energies (6 atoms, 1,296 k-points, bands at 231 k-points, spin-polarised): 15 s on 16 vCPUs (AMD EPYC).", "r²SCAN single point with density of states (6 atoms, 324 k-points, 2,592-point k-mesh for the density of states, spin-polarised): 13 s on 16 vCPUs (AMD EPYC).", "r²SCAN+SOC single point with density of states (6 atoms, 324 k-points, 2,592-point k-mesh for the density of states): 27 s on 16 vCPUs (AMD EPYC).", "Together these used 91 vCPU-minutes."]}}